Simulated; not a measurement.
{"formula": "Ba3SnN", "space_group": "Pm-3m", "property": "Mössbauer parameters", "of": {"nucleus": "119Sn"}, "method": {"name": "r²SCAN+rVV10", "program": "dft", "known_error": "In our tests its isomer shifts missed 27 measured ones by 0.12 mm/s on average, and its splittings were typically a quarter off, and too large for tin(II)."}, "notes": ["The parameters are for atoms at rest. Velocities are for the γ ray of 23.87 keV.", "The hyperfine field rests on the calculated magnetic order, leaves out its orbital and dipolar parts, and isn't given as a value. At Sb in Pd₂MnSb it was 15% too large (Phys. Rev. C 13, OSTI 7362589).", "The isomer shift is against CaSnO₃ or SnO₂, from the density at the nucleus by a straight line that is fitted to the measured shifts of 27 sites. How well it ranks similar crystals hasn't been tested.", "The values leave out spin–orbit coupling."], "caution": "The crystal's structure or ground state is in some doubt; see the notes after the results.", "structure": {"cell": {"a": 5.499}, "sites": [["Ba", "3c", 0, 0.5, 0.5], ["Sn", "1a", 0, 0, 0], ["N", "1b", 0.5, 0.5, 0.5]], "relaxed_in": "r²SCAN+rVV10", "starting_structure": "a calculated one from the Alexandria database"}, "values": {"sites": {"Sn": {"isomer_shift_mm_per_s": 1.98, "quadrupole_splitting_mm_per_s": 0, "contact_hyperfine_field_T": null}}}, "ground_state": {"method": "r²SCAN+rVV10", "program": "dft", "energy_above_hull_meV_per_atom": 68, "magnetic_order": "ferromagnetic", "kind_of_order_is_decided_in_this_method": false}, "notes_on_the_results": {"notes": ["At Sn the calculation gives a contact hyperfine field of −5.8 T, counted as positive along the crystal's net spin moment.", "By Löwdin's projections, Sn's valence shell holds 1.44 s and 3.04 p electrons. These counts move charge from anions to cations, so they compare only between sites with like neighbours, and to about 0.03 electron. In a few test crystals an s electron was worth about +3.6 mm/s of shift, and a p electron −0.4.", "The remaining notes are on the crystal's structure and ground state.", "Another structure of this formula, one from Alexandria in space group P6_3/mmc, lies 54 meV per atom below the crystal.", "The magnetic order is undecided, since the lowest states are too close to rank with confidence. DFT often gives a metal weak moments that the real one lacks, so this one's may not be real."]}, "run_times": {"this_property": ["r²SCAN+rVV10 single point with electric field gradients (5 atoms, 2,916 k-points, spin-polarised): 30 s on 16 vCPUs (Intel Xeon).", "r²SCAN+rVV10 single point with electric field gradients (5 atoms, 1,024 k-points, spin-polarised): 33 s on 4 vCPUs (Intel Xeon).", "r²SCAN+rVV10 single point (5 atoms, 864 k-points, spin-polarised): 38 s on 4 vCPUs (Intel Xeon).", "Together these used 13 vCPU-minutes."]}}